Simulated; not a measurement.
{"formula": "PbFe12O19", "space_group": "P6_3/mmc", "property": "relaxed structure and ground state", "method": {"name": "r²SCAN", "program": "VASP 6.6.1", "in_general": "The crystal is relaxed with density functional theory in VASP, a plane-wave PAW code, using r²SCAN, a meta-GGA functional, with spin. DFT starts from a learned potential's guess (PET-MAD or PET-OMat) where that lies near the starting structure, and from the starting structure too where the guess goes far. A few collinear magnetic orders are tried wherever a moment survives, and the relaxation keeps the starting symmetry unless such an order lowers it. All this is at 0 K, for perfectly ordered crystals, without zero-point energy, spin–orbit coupling, a Hubbard U or long-range dispersion forces. VASP gives the energies, forces and stresses, and our own optimiser moves the atoms and the cell, with the stress corrected for the finite cutoff.", "caveats": ["Spin–orbit coupling, which is left out, may narrow or close this gap. In our tests on 186 insulators with lead, pooled over methods from PBE and r²SCAN to hybrids and G₀W₀, it took 0.3 eV off the gap in the median, and up to 1.4."]}, "structure": {"cell": {"a": 5.863, "c": 22.983}, "sites": [["Pb", "2c", "1/3", "2/3", 0.25], ["Fe", "2a", 0, 0, 0], ["Fe", "2b", 0, 0, 0.25], ["Fe", "4f", "1/3", "2/3", 0.5268], ["Fe", "4f", "1/3", "2/3", 0.6908], ["Fe", "12k", 0.1689, 0.3378, 0.1089], ["O", "4e", 0, 0, 0.1521], ["O", "4f", "1/3", "2/3", 0.0553], ["O", "6h", 0.8178, 0.6356, 0.25], ["O", "12k", 0.1575, 0.315, 0.5523], ["O", "12k", 0.4976, 0.9952, 0.151]], "relaxed_in": "r²SCAN", "starting_structure": "a calculated one from the Materials Project", "before_relaxation": {"space_group": "P6_3/mmc", "cell": {"a": 5.966, "c": 23.222}, "sites": [["Pb", "2c", "1/3", "2/3", 0.25], ["Fe", "2a", 0, 0, 0], ["Fe", "2b", 0, 0, 0.25], ["Fe", "4f", "1/3", "2/3", 0.5269], ["Fe", "4f", "1/3", "2/3", 0.6909], ["Fe", "12k", 0.1678, 0.3356, 0.1085], ["O", "4e", 0, 0, 0.1522], ["O", "4f", "1/3", "2/3", 0.0562], ["O", "6h", 0.8174, 0.6348, 0.25], ["O", "12k", 0.1518, 0.3036, 0.5505], ["O", "12k", 0.4976, 0.9952, 0.1498]]}}, "values": {"volume_Å3_per_atom": 10.69, "density_g_per_cm3": 5.73, "formation_energy_eV_per_atom": -1.654, "cohesive_energy_eV_per_atom": 5.16, "band_gap_eV": 0.92, "least_direct_gap_eV": 1.24, "magnetic_order": "ferrimagnetic", "net_spin_moment_μB_per_formula_unit": 20.0, "largest_atomic_spin_moment_μB": 3.82}, "notes_on_the_results": {"notes": ["Relaxed PbFe₁₂O₁₉: space group P6_3/mmc, 64 atoms in the primitive cell, 10.69 Å³ per atom, 5.73 g/cm³", "Neighbours: Pb has 12 O (6 at 2.82 and 6 at 2.94 Å) [PbO₁₂ anticuboctahedron]. Fe1, Fe4 and Fe5 have 6 O at 1.93 to 2.11 Å [FeO₆ octahedron, angles 81 to 100°]. Fe2 has 5 O (3 at 1.85 and 2 at 2.25 Å) [FeO₅ trigonal bipyramid]. Fe3 has 4 O (3 at 1.88 and 1 at 1.89 Å) [FeO₄ tetrahedron]. O1 has 4 Fe (3 at 1.98 and 1 at 2.25 Å). O2 and O4 have 4 Fe at 1.88 to 2.11 Å. O3 has 3 Fe (1 at 1.85 and 2 at 2.05 Å) and 2 Pb at 2.94 Å. O5 has 3 Fe (2 at 1.93 and 1 at 1.95 Å) and 1 Pb at 2.82 Å. The shortest Fe–Fe distance is 2.72 Å and Pb–Fe 3.39 Å.", "Formation energy: −1.654 eV per atom, from fcc Pb (space group Fm-3m), ferromagnetic bcc Fe (space group Im-3m) and O₂ molecules.", "Magnetism: undecided, since a doubled cell would be over our limit of 80 atoms, and so no order that alternates from cell to cell was tried. The results here are for the lowest order that was found without doubling the cell, which is ferrimagnetic, with a net moment of 20.00 μB per formula unit (μ₀M = 0.681 T). Spins are parallel out to 3.03 Å, and opposed in all of the Fe1–Fe3 pairs at 3.44 Å and in all of the Fe4–Fe5 pairs at 3.48 Å. The moments within atomic spheres, whose radii are about 0.4 of each atom's shortest bond and so grow with it, are Fe1 3.82, Fe2 3.57, Fe3 −3.55, Fe4 −3.67, Fe5 3.77, O1 0.42, O2 0.11, O3 0.04, O4 0.09, O5 0.20 μB.", "This is the lowest state found from 11 collinear starts. On the structure relaxed from parallel spins, rougher runs with fewer k-points give the states these energies in meV per Fe, by the share of pairs that are opposed: this order (none of Fe4–Fe4 at 2.74 Å, none of Fe1–Fe5 at 3.06 Å, all of Fe1–Fe3 at 3.49 Å, none of Fe2–Fe5 at 3.68 Å and all of Fe2–Fe4 at 3.69 Å), −328; all of Fe4–Fe4 at 2.74 Å, none of Fe1–Fe5 at 3.06 Å, all of Fe1–Fe3 at 3.49 Å, half of Fe2–Fe5 at 3.68 Å and half of Fe2–Fe4 at 3.69 Å, −305; none of Fe4–Fe4 at 2.74 Å, none of Fe1–Fe5 at 3.06 Å, all of Fe1–Fe3 at 3.49 Å, all of Fe2–Fe5 at 3.68 Å and none of Fe2–Fe4 at 3.69 Å, −286; parallel, 0. With each relaxed and with the full k-points, this state lies 350 meV per Fe below parallel spins. The list leaves out further states, from −280 up.", "Band gap (r²SCAN): 0.92 eV, from the top of the valence bands at a point near k = (0.05, 0.02, 0) in the majority spin to the bottom of the conduction bands at Γ in the other. At their nearest, the two edges' k-points lie 0.08 Å⁻¹ apart. The least direct gap within one spin is 1.24 eV, at Γ. Spin–orbit coupling, which is left out, may narrow or close this gap. In our tests on 186 insulators with lead, pooled over methods from PBE and r²SCAN to hybrids and G₀W₀, it took 0.3 eV off the gap in the median, and up to 1.4. Here k is in the reciprocal axes of the conventional cell."]}, "run_times": {"this_calculation": ["The learned potential PET-OMat, first guess at the structure, which DFT may not use (64 atoms): 9 s on 4 vCPUs (Intel Xeon).", "VASP, r²SCAN single point, 12 runs (64 atoms, spin-polarised): from 18 min (16 k-points, light settings) to 2.5 h (72 k-points) on 16 vCPUs, summing to 6.8 h.", "VASP, r²SCAN single point (64 atoms, 16 k-points, light settings): 2.2 h on 4 vCPUs (AMD EPYC).", "The learned potential PET-OMat, finite-difference Hessian to precondition DFT's relaxation, 4 runs (64 atoms): 13 to 21 s each on 4 vCPUs, summing to 62 s.", "VASP, r²SCAN relaxation, 2 runs (64 atoms, 16 k-points, spin-polarised): 91 min (4 steps) and 5.0 h (8 steps) on 16 vCPUs (AMD EPYC).", "VASP, r²SCAN relaxation, 2 runs (64 atoms, 50 k-points, spin-polarised): 67 min (1 step) and 3.5 h (2 steps) on 32 vCPUs (AMD EPYC).", "VASP, r²SCAN single point with band energies, 2 runs (64 atoms, 50 k-points, spin-polarised): 1.9 h (bands at 14 k-points) and 5.4 h (bands at 63 k-points) on 32 vCPUs (AMD EPYC).", "Together these used 604 vCPU-hours."]}}